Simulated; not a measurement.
{"material": "amorphous Sm₀.₉Al₀.₁O₁.₀₉N₀.₂₇ on GaAs", "family": "amorphous insulators on silicon, germanium and other cubic channels", "design": {"channel": "GaAs", "host": "Sm", "guest": "Al", "share": 0.1, "nitrogen": 0.2}, "what": "one periodic stack of amorphous Sm₀.₉Al₀.₁O₁.₀₉N₀.₂₇ and GaAs(001), with two interfaces", "formula": "Al5Ga48Sm48As40N17O66", "method": "A stack is periodic, with two abrupt interfaces on GaAs(001), and has no native oxide, interlayer, hydrogen or fixed charge. Both of the channel's faces end in Ga. The insulator has just enough extra anions to take the electrons of the faces' cut bonds. The insulator was melted and quenched between the faces by the learned potential PET-MAD, with every mass set to 25 u, under restraints that keep the channel whole, its back bonds free of anions, the anions apart and the film unpolarised. Then r²SCAN relaxed it for up to about eight steps at one k-point, with the channel's inner planes held, and lined up the two sides by the potentials at their atoms. The insulator's edges are medians over 6 cells of the glass alone, which PET-MAD quenched and r²SCAN relaxed. They are from PBE0 with 1/ε∞ of exact exchange, in one snapshot of PET-MAD's zero-point and 300 K vibrations. The channel's edges are HSE06's at r²SCAN's lattice, with the valence edge raised as spin–orbit coupling raises r²SCAN's. The code is our DFT code, but for the channel's lattice and spin–orbit shift and the glass's ε∞, which are VASP's.", "check_against_measurements": {"summary": "This method failed its check, against internal photoemission from one group on 12 channels and photoemission from seven groups on silicon. Between channels, a change in the insulator's conduction edge over the channel's valence edge was 0.68 eV off (root mean square), where 0.5 was allowed and predicting no change gives 0.70. A change of insulator was 0.69 eV off for electrons, against 0.64, and 0.87 for holes, against 0.92. Without silica, both were about twice as far off as predicting no change. Against internal photoemission, the conduction edges of insulators other than silica lay 0.5 eV too low on silicon, on average, and 0.5 eV too high on germanium. Barriers for holes were 0.7 eV too high on average, and Al₂O₃'s and HfO₂'s on silicon 0.9 to 2.3 eV too high. Nine of the alloy channels weren't compared, SiGe among them. The channel's gap, which the barrier for electrons subtracts, is unchecked, as are the density, the permittivity and the bonds.", "properties": {}}, "known_limit": "Where our DFT code holds a lanthanide's 4f shell in the core, it uses pslibrary's PAW files with an added f projector. That projector was set by agreement with VASP, so a repeat in VASP isn't wholly independent.", "caveats": ["The potential feels no long-range field, and it sets where the ions near the interface end up, and so the interface's dipole. Melting eight pairs again in r²SCAN moved their mean barriers by up to 0.7 eV, and the standard errors leave that out.", "A stack has a gap if r²SCAN gives it over 0.3 eV at its one k-point. The others are averaged in, and the mean is unsound if they are the majority.", "The learned potential treated Sm as Y. DFT has Sm with its 4f shell in the core, so the edges leave out any 4f levels.", "By our own rule, a cell is partly crystallised if its cations' strongest Bragg peak is over half a perfect crystal's. Glassy ones have 0.15 to 0.4 of it, and some lie between.", "The hybrid's gaps of these glasses can miss those of real films by about 2 eV either way. Silica's is 9.9 eV against a measured 8.9 (Afanas'ev and Stesmans, 2000)."], "this_stack": {"electron_barrier_ev": 1.355, "hole_barrier_ev": 1.158, "r2scan_gap_at_one_k_point_ev": 1.702}, "mean_of_all_stacks": {"electron_barrier_ev": 1.511, "hole_barrier_ev": 1.001, "percent_with_a_gap": 90.0}, "partly_crystallised": false, "strongest_bragg_peak_of_the_cations": 0.327, "mean_atom_of_the_channel_faces": {"bonds_to_insulator_anions": 2.0, "bonds_to_insulator_cations": 0.062, "bonds_along_the_face": 0.0, "share_with_under_four_bonds": 0.062}, "largest_force_left_ev_angstrom": 0.07, "quench_ps": 13.8, "structure_from_learned_potential": {"lattice_angstrom": [[11.336, 0.0, 0.0], [0.0, 11.336, 0.0], [0.0, 0.0, 32.674]], "sites_fractional": [["Ga", 0.9797, 0.0047, 0.4296], ["Ga", 0.3032, 0.2877, 0.4442], ["Ga", 0.0598, 0.5605, 0.4418], ["Ga", 0.2558, 0.7725, 0.4402], ["Ga", 0.4692, 0.9718, 0.4388], ["Ga", 0.7638, 0.2708, 0.4242], ["Ga", 0.4934, 0.4845, 0.4317], ["Ga", 0.7883, 0.7675, 0.4371], ["As", 0.1439, 0.3889, 0.3995], ["As", 0.3764, 0.128, 0.395], ["As", 0.1294, 0.8877, 0.3915], ["As", 0.3743, 0.6319, 0.394], ["As", 0.6252, 0.3817, 0.385], ["As", 0.874, 0.1324, 0.3849], ["As", 0.626, 0.8693, 0.3971], ["As", 0.8918, 0.6266, 0.3927], ["Ga", 0.0139, 0.2629, 0.3484], ["Ga", 0.2528, 0.0076, 0.3478], ["Ga", 0.0055, 0.756, 0.3477], ["Ga", 0.2541, 0.5055, 0.3489], ["Ga", 0.4977, 0.2461, 0.3466], ["Ga", 0.7421, 0.9947, 0.3476], ["Ga", 0.5036, 0.7488, 0.3495], ["Ga", 0.7598, 0.5099, 0.3462], ["As", 0.125, 0.125, 0.3036], ["As", 0.375, 0.375, 0.3036], ["As", 0.125, 0.625, 0.3036], ["As", 0.375, 0.875, 0.3036], ["As", 0.625, 0.125, 0.3036], ["As", 0.875, 0.375, 0.3036], ["As", 0.625, 0.625, 0.3036], ["As", 0.875, 0.875, 0.3036], ["Ga", 0.0, 0.0, 0.2602], ["Ga", 0.25, 0.25, 0.2602], ["Ga", 0.0, 0.5, 0.2602], ["Ga", 0.25, 0.75, 0.2602], ["Ga", 0.5, 0.0, 0.2602], ["Ga", 0.75, 0.25, 0.2602], ["Ga", 0.5, 0.5, 0.2602], ["Ga", 0.75, 0.75, 0.2602], ["As", 0.125, 0.375, 0.2168], ["As", 0.375, 0.125, 0.2168], ["As", 0.125, 0.875, 0.2168], ["As", 0.375, 0.625, 0.2168], ["As", 0.625, 0.375, 0.2168], ["As", 0.875, 0.125, 0.2168], ["As", 0.625, 0.875, 0.2168], ["As", 0.875, 0.625, 0.2168], ["Ga", 0.0, 0.25, 0.1735], ["Ga", 0.25, 0.0, 0.1735], ["Ga", 0.0, 0.75, 0.1735], ["Ga", 0.25, 0.5, 0.1735], ["Ga", 0.5, 0.25, 0.1735], ["Ga", 0.75, 0.0, 0.1735], ["Ga", 0.5, 0.75, 0.1735], ["Ga", 0.75, 0.5, 0.1735], ["As", 0.125, 0.125, 0.1301], ["As", 0.375, 0.375, 0.1301], ["As", 0.125, 0.625, 0.1301], ["As", 0.375, 0.875, 0.1301], ["As", 0.625, 0.125, 0.1301], ["As", 0.875, 0.375, 0.1301], ["As", 0.625, 0.625, 0.1301], ["As", 0.875, 0.875, 0.1301], ["Ga", 0.9991, 0.002, 0.0848], ["Ga", 0.2473, 0.2494, 0.0862], ["Ga", 0.9995, 0.5033, 0.0875], ["Ga", 0.2477, 0.7519, 0.0848], ["Ga", 0.4881, 0.0133, 0.0859], ["Ga", 0.75, 0.2454, 0.0862], ["Ga", 0.5011, 0.5017, 0.0869], ["Ga", 0.7435, 0.7558, 0.0882], ["As", 0.1281, 0.3839, 0.0441], ["As", 0.3488, 0.1173, 0.0395], ["As", 0.1221, 0.8795, 0.0374], ["As", 0.3809, 0.6299, 0.0385], ["As", 0.6151, 0.3645, 0.0468], ["As", 0.88, 0.1272, 0.0366], ["As", 0.6296, 0.8952, 0.0448], ["As", 0.8589, 0.6209, 0.0465], ["Ga", 0.9933, 0.2824, 0.9973], ["Ga", 0.2488, 0.9956, 0.9726], ["Ga", 0.9625, 0.7603, 0.0056], ["Ga", 0.2781, 0.4688, 0.9972], ["Ga", 0.4647, 0.2645, 0.0028], ["Ga", 0.7728, 0.9794, 0.9931], ["Ga", 0.4935, 0.7881, 0.0021], ["Ga", 0.7542, 0.4719, 0.0052], ["O", 0.6772, 0.8786, 0.8106], ["Sm", 0.573, 0.7259, 0.8364], ["O", 0.8087, 0.6958, 0.4883], ["Sm", 0.0116, 0.1692, 0.6898], ["Sm", 0.9019, 0.0705, 0.6005], ["O", 0.3743, 0.9969, 0.7615], ["O", 0.2104, 0.1596, 0.8641], ["O", 0.1232, 0.9034, 0.5352], ["O", 0.8586, 0.8513, 0.9728], ["N", 0.1719, 0.3655, 0.7916], ["Sm", 0.9838, 0.8657, 0.9117], ["Sm", 0.2488, 0.6905, 0.5341], ["O", 0.5768, 0.5602, 0.4743], ["O", 0.2204, 0.2301, 0.4902], ["Sm", 0.7525, 0.7597, 0.7548], ["Sm", 0.9265, 0.6597, 0.6053], ["Sm", 0.4402, 0.4591, 0.798], ["N", 0.7794, 0.5773, 0.7214], ["Sm", 0.6908, 0.0096, 0.6886], ["O", 0.0845, 0.264, 0.9505], ["O", 0.5748, 0.8156, 0.9529], ["O", 0.8612, 0.8769, 0.5639], ["O", 0.4352, 0.204, 0.7983], ["O", 0.3152, 0.0621, 0.5534], ["Sm", 0.2138, 0.3718, 0.7252], ["Sm", 0.7449, 0.4724, 0.7751], ["Sm", 0.7586, 0.5097, 0.4966], ["N", 0.6143, 0.4156, 0.5447], ["O", 0.7079, 0.3066, 0.7395], ["O", 0.8694, 0.2366, 0.6417], ["Sm", 0.4963, 0.4773, 0.9219], ["Sm", 0.9941, 0.8903, 0.695], ["Sm", 0.2099, 0.0323, 0.4949], ["O", 0.6642, 0.433, 0.6379], ["Sm", 0.4813, 0.9688, 0.5338], ["Sm", 0.0704, 0.8159, 0.7964], ["O", 0.7268, 0.037, 0.9405], ["Sm", 0.7422, 0.2425, 0.9479], ["O", 0.3565, 0.9913, 0.6385], ["O", 0.863, 0.5753, 0.8969], ["O", 0.615, 0.4022, 0.8206], ["Al", 0.7255, 0.8613, 0.5926], ["O", 0.4273, 0.8608, 0.837], ["O", 0.0038, 0.7312, 0.6591], ["Sm", 0.7871, 0.362, 0.5888], ["O", 0.9297, 0.0247, 0.8793], ["O", 0.847, 0.2757, 0.8933], ["Sm", 0.5171, 0.0151, 0.9453], ["N", 0.1733, 0.9004, 0.9289], ["O", 0.022, 0.6955, 0.9558], ["O", 0.5451, 0.0604, 0.4798], ["O", 0.0599, 0.6479, 0.5526], ["O", 0.193, 0.5543, 0.705], ["O", 0.603, 0.6102, 0.8891], ["O", 0.7806, 0.8039, 0.8861], ["Sm", 0.6832, 0.6284, 0.6652], ["O", 0.3319, 0.0958, 0.9365], ["Sm", 0.1931, 0.4968, 0.8406], ["N", 0.3686, 0.53, 0.5447], ["Sm", 0.3813, 0.6035, 0.7086], ["Sm", 0.2313, 0.1447, 0.7931], ["O", 0.2, 0.6785, 0.8035], ["Sm", 0.7416, 0.9952, 0.871], ["N", 0.8737, 0.0475, 0.7169], ["Sm", 0.4951, 0.4691, 0.6016], ["O", 0.3684, 0.8759, 0.9788], ["O", 0.891, 0.8889, 0.4543], ["N", 0.8711, 0.3854, 0.9762], ["Sm", 0.3377, 0.8023, 0.7806], ["O", 0.7469, 0.7182, 0.6122], ["Sm", 0.2779, 0.3464, 0.5422], ["N", 0.3799, 0.3686, 0.9688], ["O", 0.6705, 0.8142, 0.6969], ["O", 0.8812, 0.2138, 0.5552], ["O", 0.6901, 0.1375, 0.8285], ["O", 0.6223, 0.3414, 0.9062], ["O", 0.7658, 0.6381, 0.8171], ["O", 0.5708, 0.8665, 0.5822], ["Sm", 0.2876, 0.979, 0.8764], ["O", 0.2056, 0.5474, 0.9524], ["O", 0.2002, 0.1675, 0.7219], ["Sm", 0.7642, 0.4289, 0.8678], ["Sm", 0.9731, 0.261, 0.5001], ["Sm", 0.7124, 0.6944, 0.9378], ["Al", 0.0139, 0.5087, 0.5341], ["Sm", 0.5234, 0.2403, 0.7311], ["N", 0.7776, 0.3028, 0.4781], ["N", 0.4321, 0.3657, 0.4728], ["O", 0.0935, 0.3827, 0.5459], ["O", 0.8699, 0.5063, 0.5561], ["O", 0.6306, 0.076, 0.749], ["N", 0.9835, 0.3573, 0.7243], ["Sm", 0.0114, 0.4904, 0.9364], ["Sm", 0.0078, 0.2018, 0.8688], ["O", 0.0916, 0.4012, 0.8845], ["O", 0.4862, 0.619, 0.6495], ["N", 0.1452, 0.6787, 0.4711], ["N", 0.4774, 0.6505, 0.7806], ["O", 0.9953, 0.1863, 0.8001], ["Sm", 0.2532, 0.2867, 0.9168], ["Sm", 0.2119, 0.7378, 0.9662], ["O", 0.8897, 0.4, 0.811], ["O", 0.3064, 0.7928, 0.588], ["O", 0.5722, 0.1772, 0.9732], ["O", 0.5624, 0.1301, 0.5605], ["Sm", 0.8014, 0.1545, 0.7713], ["Al", 0.4914, 0.4833, 0.5117], ["Sm", 0.9626, 0.811, 0.511], ["O", 0.0273, 0.0852, 0.4764], ["O", 0.9911, 0.7548, 0.8546], ["Sm", 0.2835, 0.9853, 0.7033], ["O", 0.3671, 0.7998, 0.6996], ["O", 0.5226, 0.0532, 0.8795], ["O", 0.7491, 0.9835, 0.6254], ["Al", 0.0104, 0.3374, 0.7812], ["O", 0.1461, 0.8912, 0.7353], ["O", 0.376, 0.3181, 0.6008], ["Sm", 0.5314, 0.2455, 0.8551], ["Sm", 0.6002, 0.2357, 0.5057], ["Sm", 0.5328, 0.0135, 0.8014], ["O", 0.9416, 0.7607, 0.7475], ["Sm", 0.4405, 0.8087, 0.6337], ["Sm", 0.2015, 0.955, 0.5955], ["Sm", 0.8101, 0.3739, 0.6851], ["O", 0.648, 0.5391, 0.9685], ["O", 0.5468, 0.1519, 0.6723], ["O", 0.1928, 0.953, 0.8193], ["N", 0.0618, 0.023, 0.6418], ["Al", 0.8531, 0.6888, 0.8583], ["Sm", 0.9941, 0.5889, 0.7044], ["N", 0.3508, 0.8885, 0.473], ["Sm", 0.4547, 0.1485, 0.6145], ["N", 0.3694, 0.4145, 0.8679], ["O", 0.8967, 0.5142, 0.6465], ["O", 0.9717, 0.4776, 0.4832], ["N", 0.4109, 0.4095, 0.7319]]}, "structure_after_r2scan": {"lattice_angstrom": [[11.336, 0.0, 0.0], [0.0, 11.336, 0.0], [0.0, 0.0, 32.674]], "sites_fractional": [["Ga", 0.9757, 0.9965, 0.4251], ["Ga", 0.2959, 0.2832, 0.4379], ["Ga", 0.0569, 0.5558, 0.4374], ["Ga", 0.2553, 0.7632, 0.4344], ["Ga", 0.4681, 0.9581, 0.4352], ["Ga", 0.7632, 0.2677, 0.4194], ["Ga", 0.4885, 0.4764, 0.4267], ["Ga", 0.7785, 0.7594, 0.4327], ["As", 0.1433, 0.3882, 0.3951], ["As", 0.3751, 0.1203, 0.393], ["As", 0.129, 0.8843, 0.3885], ["As", 0.3734, 0.6262, 0.3903], ["As", 0.6231, 0.3775, 0.3814], ["As", 0.877, 0.1315, 0.3816], ["As", 0.6231, 0.8647, 0.3936], ["As", 0.888, 0.6203, 0.3903], ["Ga", 0.0158, 0.2646, 0.347], ["Ga", 0.2522, 0.0061, 0.3461], ["Ga", 0.0025, 0.7528, 0.3469], ["Ga", 0.2531, 0.5042, 0.3461], ["Ga", 0.4939, 0.2412, 0.3456], ["Ga", 0.7411, 0.9929, 0.3467], ["Ga", 0.5013, 0.7469, 0.3474], ["Ga", 0.7585, 0.5076, 0.3449], ["As", 0.125, 0.125, 0.3036], ["As", 0.375, 0.375, 0.3036], ["As", 0.125, 0.625, 0.3036], ["As", 0.375, 0.875, 0.3036], ["As", 0.625, 0.125, 0.3036], ["As", 0.875, 0.375, 0.3036], ["As", 0.625, 0.625, 0.3036], ["As", 0.875, 0.875, 0.3036], ["Ga", 0.0, 0.0, 0.2602], ["Ga", 0.25, 0.25, 0.2602], ["Ga", 0.0, 0.5, 0.2602], ["Ga", 0.25, 0.75, 0.2602], ["Ga", 0.5, 0.0, 0.2602], ["Ga", 0.75, 0.25, 0.2602], ["Ga", 0.5, 0.5, 0.2602], ["Ga", 0.75, 0.75, 0.2602], ["As", 0.125, 0.375, 0.2168], ["As", 0.375, 0.125, 0.2168], ["As", 0.125, 0.875, 0.2168], ["As", 0.375, 0.625, 0.2168], ["As", 0.625, 0.375, 0.2168], ["As", 0.875, 0.125, 0.2168], ["As", 0.625, 0.875, 0.2168], ["As", 0.875, 0.625, 0.2168], ["Ga", 0.0, 0.25, 0.1735], ["Ga", 0.25, 0.0, 0.1735], ["Ga", 0.0, 0.75, 0.1735], ["Ga", 0.25, 0.5, 0.1735], ["Ga", 0.5, 0.25, 0.1735], ["Ga", 0.75, 0.0, 0.1735], ["Ga", 0.5, 0.75, 0.1735], ["Ga", 0.75, 0.5, 0.1735], ["As", 0.125, 0.125, 0.1301], ["As", 0.375, 0.375, 0.1301], ["As", 0.125, 0.625, 0.1301], ["As", 0.375, 0.875, 0.1301], ["As", 0.625, 0.125, 0.1301], ["As", 0.875, 0.375, 0.1301], ["As", 0.625, 0.625, 0.1301], ["As", 0.875, 0.875, 0.1301], ["Ga", 0.0012, 0.9997, 0.0864], ["Ga", 0.248, 0.2485, 0.0875], ["Ga", 0.0004, 0.502, 0.0884], ["Ga", 0.2497, 0.7504, 0.0856], ["Ga", 0.491, 0.0093, 0.0864], ["Ga", 0.7529, 0.2419, 0.0876], ["Ga", 0.5041, 0.4976, 0.0885], ["Ga", 0.7458, 0.753, 0.089], ["As", 0.1258, 0.3804, 0.0454], ["As", 0.3449, 0.1088, 0.0439], ["As", 0.1233, 0.8773, 0.04], ["As", 0.3808, 0.6189, 0.0417], ["As", 0.614, 0.3564, 0.0497], ["As", 0.8784, 0.1191, 0.0396], ["As", 0.6299, 0.885, 0.0454], ["As", 0.8588, 0.616, 0.0482], ["Ga", 0.9865, 0.2745, 0.0018], ["Ga", 0.2469, 0.9816, 0.9783], ["Ga", 0.9689, 0.7539, 0.0092], ["Ga", 0.2825, 0.4562, 0.0001], ["Ga", 0.4643, 0.2494, 0.008], ["Ga", 0.7755, 0.968, 0.9966], ["Ga", 0.4959, 0.7696, 0.0043], ["Ga", 0.7514, 0.4648, 0.009], ["O", 0.6939, 0.8773, 0.8146], ["Sm", 0.5937, 0.7255, 0.8442], ["O", 0.8021, 0.6977, 0.4846], ["Sm", 0.011, 0.1598, 0.6893], ["Sm", 0.912, 0.0531, 0.5968], ["O", 0.3721, 0.991, 0.7585], ["O", 0.2127, 0.1458, 0.8657], ["O", 0.1396, 0.8904, 0.5324], ["O", 0.8664, 0.8438, 0.976], ["N", 0.1627, 0.3444, 0.7931], ["Sm", 0.9936, 0.851, 0.9128], ["Sm", 0.2555, 0.6902, 0.5282], ["O", 0.565, 0.5573, 0.4688], ["O", 0.1969, 0.2239, 0.4791], ["Sm", 0.7227, 0.7334, 0.7527], ["Sm", 0.9262, 0.6511, 0.5982], ["Sm", 0.4555, 0.4788, 0.7984], ["N", 0.7609, 0.5528, 0.7203], ["Sm", 0.6919, 0.9933, 0.6865], ["O", 0.0759, 0.255, 0.9551], ["O", 0.5594, 0.7825, 0.9516], ["O", 0.876, 0.8535, 0.5625], ["O", 0.425, 0.1865, 0.7998], ["O", 0.3093, 0.0814, 0.5447], ["Sm", 0.2176, 0.3595, 0.7274], ["Sm", 0.7713, 0.4446, 0.777], ["Sm", 0.7543, 0.5056, 0.4919], ["N", 0.6085, 0.4112, 0.5377], ["O", 0.6937, 0.282, 0.7465], ["O", 0.8735, 0.2175, 0.6387], ["Sm", 0.4844, 0.4831, 0.9271], ["Sm", 0.9906, 0.8676, 0.6934], ["Sm", 0.2134, 0.022, 0.4862], ["O", 0.6424, 0.3978, 0.6318], ["Sm", 0.4786, 0.9564, 0.5318], ["Sm", 0.0704, 0.785, 0.7944], ["O", 0.7251, 0.019, 0.9451], ["Sm", 0.7335, 0.2308, 0.9546], ["O", 0.388, 0.9981, 0.6356], ["O", 0.871, 0.5619, 0.9022], ["O", 0.6188, 0.3932, 0.8219], ["Al", 0.7351, 0.8457, 0.587], ["O", 0.4315, 0.846, 0.8407], ["O", 0.9961, 0.7054, 0.6564], ["Sm", 0.7958, 0.3529, 0.5867], ["O", 0.9447, 0.0097, 0.8774], ["O", 0.8238, 0.232, 0.895], ["Sm", 0.5126, 0.9949, 0.9495], ["N", 0.1838, 0.8829, 0.9326], ["O", 0.0311, 0.6801, 0.9625], ["O", 0.542, 0.0472, 0.4752], ["O", 0.0691, 0.634, 0.5468], ["O", 0.1797, 0.532, 0.6975], ["O", 0.624, 0.5859, 0.892], ["O", 0.7887, 0.7878, 0.8871], ["Sm", 0.6816, 0.5959, 0.6594], ["O", 0.325, 0.0854, 0.9432], ["Sm", 0.1926, 0.4809, 0.8414], ["N", 0.3582, 0.5141, 0.5375], ["Sm", 0.3648, 0.596, 0.7013], ["Sm", 0.2219, 0.1172, 0.7928], ["O", 0.2174, 0.6505, 0.796], ["Sm", 0.7522, 0.9991, 0.8747], ["N", 0.8708, 0.0332, 0.7137], ["Sm", 0.4819, 0.4672, 0.5943], ["O", 0.373, 0.8702, 0.9872], ["O", 0.8805, 0.881, 0.4446], ["N", 0.8675, 0.3786, 0.98], ["Sm", 0.3494, 0.7946, 0.7799], ["O", 0.7396, 0.7026, 0.6067], ["Sm", 0.2753, 0.3185, 0.5373], ["N", 0.3818, 0.3513, 0.9738], ["O", 0.6551, 0.7917, 0.6898], ["O", 0.8829, 0.1982, 0.5511], ["O", 0.6776, 0.1296, 0.8297], ["O", 0.6087, 0.3343, 0.9132], ["O", 0.7827, 0.6143, 0.8205], ["O", 0.5874, 0.8545, 0.5736], ["Sm", 0.2937, 0.9655, 0.8788], ["O", 0.2278, 0.5314, 0.9514], ["O", 0.2041, 0.1592, 0.7195], ["Sm", 0.7546, 0.4169, 0.8736], ["Sm", 0.9752, 0.2453, 0.4942], ["Sm", 0.7279, 0.6833, 0.9446], ["Al", 0.0196, 0.4966, 0.5287], ["Sm", 0.5094, 0.2217, 0.7362], ["N", 0.7803, 0.2968, 0.4729], ["N", 0.427, 0.3551, 0.4662], ["O", 0.0885, 0.3655, 0.542], ["O", 0.8751, 0.4975, 0.5502], ["O", 0.6262, 0.0478, 0.7484], ["N", 0.9493, 0.3396, 0.7297], ["Sm", 0.0175, 0.4793, 0.9419], ["Sm", 0.0026, 0.2028, 0.8668], ["O", 0.0905, 0.3848, 0.888], ["O", 0.4763, 0.6088, 0.6444], ["N", 0.1388, 0.6781, 0.4646], ["N", 0.5167, 0.6654, 0.781], ["O", 0.0051, 0.1522, 0.7958], ["Sm", 0.2482, 0.2697, 0.9224], ["Sm", 0.2253, 0.7223, 0.9708], ["O", 0.9022, 0.352, 0.8206], ["O", 0.3401, 0.8048, 0.5798], ["O", 0.5689, 0.1534, 0.9816], ["O", 0.5722, 0.1204, 0.5572], ["Sm", 0.8005, 0.1285, 0.7735], ["Al", 0.4835, 0.4732, 0.5052], ["Sm", 0.971, 0.8112, 0.5025], ["O", 0.0162, 0.0473, 0.4774], ["O", 0.0076, 0.723, 0.8576], ["Sm", 0.2802, 0.9757, 0.6984], ["O", 0.3695, 0.7942, 0.6956], ["O", 0.5059, 0.0457, 0.883], ["O", 0.7528, 0.9656, 0.6209], ["Al", 0.0081, 0.3079, 0.782], ["O", 0.1439, 0.8779, 0.7347], ["O", 0.3706, 0.3086, 0.5995], ["Sm", 0.5119, 0.2439, 0.8583], ["Sm", 0.6015, 0.2265, 0.5005], ["Sm", 0.5326, 0.0015, 0.8057], ["O", 0.9324, 0.733, 0.745], ["Sm", 0.4723, 0.8077, 0.6318], ["Sm", 0.2204, 0.9607, 0.5915], ["Sm", 0.7624, 0.3233, 0.6834], ["O", 0.6419, 0.5325, 0.9745], ["O", 0.5953, 0.1739, 0.6734], ["O", 0.1977, 0.9232, 0.8199], ["N", 0.0768, 0.008, 0.6419], ["Al", 0.8641, 0.6689, 0.8618], ["Sm", 0.9717, 0.5569, 0.701], ["N", 0.3539, 0.8689, 0.4675], ["Sm", 0.4892, 0.1623, 0.6158], ["N", 0.3733, 0.4142, 0.8682], ["O", 0.8667, 0.4913, 0.6405], ["O", 0.9762, 0.4701, 0.4778], ["N", 0.4118, 0.4098, 0.7337]]}, "definitions": "The barrier for holes is the channel's valence edge less the insulator's, and that for electrons is the insulator's conduction edge less the channel's. By our own rule, the glass's valence edge passes over one filled level for every 20 anions, which in oxides usually puts it 0.2 to 0.7 eV under the highest, and with nitrogen can put it further. Its conduction edge passes over up to as many empty levels that are spread over fewer than ten atoms.", "run_times": ["r²SCAN and HSE06 on the channel's crystal in our DFT code (8 atoms): 46 s on 16 vCPUs (Intel Xeon).", "melt, quench and vibrations of the glass with PET-MAD, 6 runs (97 atoms): 1,919 to 2,380 s each on 4 vCPUs (AMD EPYC).", "r²SCAN relaxation of the glass in our DFT code, 6 runs (97 atoms): 232 to 1,202 s each on 16 vCPUs (AMD EPYC, Intel Xeon).", "levels of the glass in our DFT code, once with HSE06 and twice with dielectric-dependent PBE0, 6 runs (97 atoms): 254 to 548 s each on 16 vCPUs (AMD EPYC, Intel Xeon).", "melt and quench of the insulator on the channel with PET-MAD, 10 runs (224 atoms): 637 to 1,278 s each on 16 vCPUs (AMD EPYC, Intel Xeon).", "r²SCAN relaxation of the stack in our DFT code, 10 runs (224 atoms): 346 to 1,030 s each on 16 vCPUs (AMD EPYC, Intel Xeon)."]}